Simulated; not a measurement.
{"formula": "MgCd2S3", "space_group": "Cmc2_1", "property": "surface energy and band edges", "of": {"face": "(1 1 0)", "termination": "MgCdS2, with Cd2S2 at 2.08 Å beneath it as cut"}, "method": {"name": "r²SCAN on a slab, with HSE06 for the band edges that are marked so", "program": "dft", "known_error": "In our tests on ten faces, ionisation energies were on average 0.4 eV off in HSE06 and 0.8 in r²SCAN, and up to 1.1 and 1.7 too low (MgO), and seven faces' affinities 0.3 and 0.4 eV off on average, and up to 0.9 and 1.2; the surface energy is untested."}, "notes": ["The cut breaks 4.2 Cd–S (2.54 Å) and 4.2 Mg–S (2.45 Å) bonds per nm², for the two new faces together.", "The slab is bare and stoichiometric. A learned potential (PET-OMat) chose its cut and starting positions, from which r²SCAN relaxed it, with its middle held. A reconstruction may have been missed.", "The remaining notes are on the crystal's structure and ground state.", "The gap in r²SCAN is typically 20 to 30% too narrow, by our tests."], "structure": {"cell": {"a": 12.341, "b": 7.125, "c": 6.669}, "sites": [["Mg", "4a", 0, 0.1645, 0], ["Cd", "8b", 0.1652, 0.3313, 0.4989], ["S", "4a", 0, 0.1559, 0.3675], ["S", "8b", 0.1617, 0.3289, 0.8817]], "relaxed_in": "r²SCAN", "starting_structure": "a calculated one from the Alexandria database", "slab": {"atoms": 36, "thickness_A": 18.5, "surface_cell": {"a": 6.67, "b": 7.12, "gamma": 90.0}}}, "values": {"surface_energy_J_per_m2": 0.53, "ionisation_energy_eV": 6.49, "electron_affinity_eV": 4.08, "ionisation_energy_hse06_eV": 6.87, "electron_affinity_hse06_eV": 3.93, "gap_at_face_eV": 2.41, "tensile_surface_stress_averaged_over_directions_N_per_m": 0.1, "outer_atoms_move_out_from_slab_middle_A": {"S": 0.11, "Cd": -0.43, "Mg": -0.4}}, "ground_state": {"method": "r²SCAN", "program": "dft", "energy_above_hull_meV_per_atom": 8, "magnetic_order": "none"}, "notes_on_the_results": {"notes": ["Another cut of this face gives 0.49 J/m², as the mean of its two sides."]}, "run_times": {"this_property": ["The learned potential PET-OMat, first guess at the structure, which DFT may not use (12 atoms): 12 s on 4 vCPUs (Intel Xeon).", "The learned potential PET-OMat, screening and relaxations of candidate slabs, 3 runs (at most 128 atoms): from 28 s (1 face) to 7.8 min (12 faces) on 16 vCPUs (AMD EPYC), summing to 9.1 min.", "r²SCAN relaxation in a fixed cell (24 atoms, 9 k-points, cell with vacuum, 4 steps): 1.8 min on 4 vCPUs (AMD EPYC 7R43).", "r²SCAN relaxation in a fixed cell, 6 runs (cell with vacuum): from 17 s (24 atoms, 9 k-points, 4 steps) to 49 s (60 atoms, 6 k-points, 6 steps) on 16 vCPUs, summing to 2.8 min.", "r²SCAN relaxation in a fixed cell (36 atoms, 6 k-points, cell with vacuum, 4 steps): 4 s on one H100 GPU.", "r²SCAN single point, 12 runs: from 9 s (24 atoms, 4 k-points, cell with vacuum) to 80 s (36 atoms, 6 k-points, cell with vacuum) on 4 vCPUs, summing to 4.5 min.", "r²SCAN single point, 4 runs (cell with vacuum): from 13 s to 31 s (both of those: 36 atoms, 9 k-points) on 16 vCPUs, summing to 87 s.", "r²SCAN single point with band energies, 4 runs (cell with vacuum): from 28 s (36 atoms, 9 k-points, bands at 16 k-points) to 2.4 min (60 atoms, 6 k-points, bands at 14 k-points) on 16 vCPUs, summing to 5.2 min.", "r²SCAN single point with band energies, 2 runs (12 atoms, bands at 1 k-point): 13 s (3×3×3 k-mesh) and 19 s (36 k-points) on 4 vCPUs (Intel Xeon).", "HSE06 single point (12 atoms, 36 k-points): 14 s on 16 vCPUs (AMD EPYC).", "HSE06 single point, 4 runs (cell with vacuum): from 20 s to 51 s (both of those: 24 atoms, 4 k-points) on 16 vCPUs, summing to 2.4 min.", "Together these used 6.1 vCPU-hours and 4 s of an H100.", "These runs were for 4 cuts of its faces together."]}}